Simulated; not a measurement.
{"formula": "TiMnRuSn", "space_group": "I-4m2", "property": "electric field gradients and quadrupole couplings", "method": {"name": "r²SCAN", "program": "dft", "known_error": "In our tests on 74 crystals, none a known magnet or with a U, 83 quadrupole couplings lay typically 10% from the measured ones, but small ones can be far off, and in four salts with nearly degenerate d orbitals Fe's Mössbauer splittings were mostly 1.6 to 3 times too large."}, "notes": ["The gradients are for atoms at rest. Vzz is the tensor's principal value of largest size. A coupling is the size of eQVzz/h, for the isotope's tabulated quadrupole moment Q (Stone, IAEA, INDC(NDS)-0833, 2021).", "Spin–orbit coupling is left out, which can move the gradients at and beside Sn. In our tests it moved some heavy elements' by next to nothing, and Bi's in Bi₂Se₃ by over half.", "The gradients are those of the magnetic state, whose order, uneven filling of the orbitals or slight distortion can give a site a gradient or an asymmetry that the structure's symmetry forbids. Where it makes a site's atoms differ, the largest is given. An NQR line leaves out the hyperfine field of that order, which would split it.", "The remaining notes are on the crystal's structure and ground state.", "r²SCAN can choose the wrong magnetic order, or give one to a crystal that really has none."], "caution": "The crystal's structure or ground state is in some doubt; see the notes after the results.", "values": {"sites": {"Ti": {"Vzz_1e21_V_per_m2": 0.3, "asymmetry": 0.06, "isotope": "49Ti", "quadrupole_coupling_size_MHz": 1.82, "highest_NQR_line_MHz": 0.39}, "Mn": {"Vzz_1e21_V_per_m2": -0.63, "asymmetry": 0.0, "Vzz_axis": "along c (towards a neighbouring Ru)", "isotope": "55Mn", "quadrupole_coupling_size_MHz": 5.03, "highest_NQR_line_MHz": 1.51}, "Ru": {"Vzz_1e21_V_per_m2": 0.068, "asymmetry": 0.0, "isotope": "101Ru", "quadrupole_coupling_size_MHz": 0.756, "highest_NQR_line_MHz": 0.227}, "Sn": {"Vzz_1e21_V_per_m2": -2.68, "asymmetry": 0.2}}}, "structure": {"cell": {"a": 4.564, "c": 6.072}, "sites": [["Ti", "2a", 0, 0, 0], ["Mn", "2c", 0, 0.5, 0.25], ["Ru", "2d", 0, 0.5, 0.75], ["Sn", "2b", 0, 0, 0.5]], "relaxed_in": "r²SCAN", "starting_structure": "a calculated one from the Open Quantum Materials Database"}, "ground_state": {"method": "r²SCAN", "program": "dft", "energy_above_hull_meV_per_atom": 78, "magnetic_order": "antiferromagnetic"}, "notes_on_the_results": {"notes": ["By Löwdin's projections, Mn's d orbitals hold 5.68 electrons, and dxy + dx²−y² − (dxz + dyz)/2 − dz² is +0.08, with z along the axis of Vzz. These counts move charge from anions to cations, so they compare only between sites with like neighbours, and to about 0.03 electron. A positive imbalance makes Vzz more positive, but uneven p orbitals, which aren't counted, often outweigh it.", "The remaining notes are on the crystal's structure and ground state.", "The crystal's relaxation began in space group F-43m with 4 atoms in the primitive cell, and didn't keep that symmetry.", "Calculated moments can open a gap as narrow as this crystal's in one that is really a metal, as r²SCAN's do in TaSe₂, though a real gap may also be wider."]}, "run_times": {"this_property": ["r²SCAN single point with electric field gradients (16 atoms, 864 k-points, spin-polarised): 47 s on 16 vCPUs (AMD EPYC).", "r²SCAN single point (16 atoms, 864 k-points, spin-polarised): 55 s on 16 vCPUs (AMD EPYC).", "Together these used 27 vCPU-minutes."]}}